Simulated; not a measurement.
{"formula": "Cu3Mo4O12", "space_group": "R-3", "property": "orbital make-up of the electronic states", "method": {"name": "r²SCAN+U (U = 2.7 eV on Mo), with Löwdin's projections of the states", "program": "our DFT code", "known_error": "In our tests on eleven compounds of Cr to Ni, VASP's U, which acts on other orbitals than our DFT code's, gave the d states 1 to 9 points more of the valence edge, in one made the lowest empty state another band's, and moved the d states' centre up by up to 0.4 eV and the anion's p down by up to 0.6 in the five where those were compared, while another choice of orbitals often changes a share by 10 to 60% of itself."}, "notes": ["Our DFT code projects the states on free atoms' orbitals, made orthogonal by Löwdin's method, and our own script averages over energy, so counts and shares are approximate.", "A shell's centre is the mean energy of the middle 80% of its filled states, over all its element's atoms, and its marks are the means around their 10% and 90% points. Its count includes its share of the bonds, so a formally empty shell has one too.", "What a shell has below the lowest energy that is counted, as in the 2s bands of N, O and F, is left out, so its count can be short.", "Energies are from the valence-band top, and states are counted down to −12 eV. A shell may have gaps between its marks, so its centre is a mean and needn't be a level. Weight in a distant band can pull a mark far out, and the centre too.", "The U lowers the filled states of the shell that it acts on and raises the empty ones, so these figures depend on its size.", "The shares of the highest filled and the lowest empty state are means over any states that are degenerate with them. Those within 0.3 eV can differ, since a flatter band nearby can outweigh that state.", "The rest of the states lies in shells that aren't named, such as most elements' outer s, or in no orbital, as between the atoms. Most metals' empty p shells aren't projected on, so their neighbours' counts and shares take in part of that weight.", "The remaining notes are on the crystal's structure and ground state.", "r²SCAN binds monovalent Cu in oxides too weakly against divalent Cu and the metal, by about 0.1 eV for each Cu atom in our test against measurement. So it makes Cu₂O unstable against CuO and Cu, though the real one is stable.", "The gap in r²SCAN+U may be too narrow, but a U on Mo or W can also open a gap in a crystal that is really a metal.", "r²SCAN+U can choose the wrong magnetic order, or give one to a crystal that really has none.", "With a U, an order of the d orbitals can distort a crystal far more than it really does."], "caution": "The crystal's structure or ground state is in some doubt; see the notes after the results.", "values": {"filled_shells": {"Cu 3d": {"electrons_per_atom": 9.3, "centre_eV": -2.4, "lower_mark_eV": -5.2, "upper_mark_eV": -1.2}, "Mo 4d": {"electrons_per_atom": 3.6, "centre_eV": -4.52, "lower_mark_eV": -7.3, "upper_mark_eV": -0.6}, "O 2p": {"electrons_per_atom": 4.9, "centre_eV": -4.56, "lower_mark_eV": -6.9, "upper_mark_eV": -1.9}}, "shares_within_0.3_eV_of_the_valence_band_top_percent": {"Mo 4d": 52, "O 2p": 39, "Cu 3d": 4, "the rest": 4}, "shares_within_0.3_eV_of_the_conduction_band_bottom_percent": {"Mo 4d": 46, "O 2p": 32, "Cu 3d": 16, "the rest": 6}, "shares_of_the_highest_filled_state_percent": {"Mo 4d": 53, "O 2p": 40, "Cu 3d": 3, "the rest": 4}, "shares_of_the_lowest_empty_state_percent": {"Mo 4d": 45, "O 2p": 30, "Cu 3d": 20, "the rest": 5}, "other_spins_edge_below_the_valence_band_top_eV": 0.51, "other_spins_edge_above_the_conduction_band_bottom_eV": 0.83, "top_and_bottom_have_opposite_spins": false}, "structure": {"cell": {"a": 10.573, "c": 6.485}, "sites": [["Cu", "9d", 0.5, 0, 0.5], ["Mo", "3a", 0, 0, 0], ["Mo", "9e", 0.5, 0, 0], ["O", "18f", 0.014, 0.1579, 0.1672], ["O", "18f", 0.0477, 0.2716, 0.5848]], "relaxed_in": "r²SCAN+U (U = 2.7 eV on Mo)", "starting_structure": "a calculated one from the Materials Project"}, "ground_state": {"method": "r²SCAN+U", "program": "our DFT code", "energy_above_hull_meV_per_atom": 4, "magnetic_order": "ferrimagnetic"}, "notes_on_the_results": {"notes": ["The remaining notes are on the crystal's structure and ground state.", "The crystal's relaxation began in space group Im-3 with 19 atoms in the primitive cell, and didn't keep that symmetry.", "Against the structure on which the magnetic orders were first compared, the lowest one's relaxation shifts atoms by up to 0.06 Å.", "The electrons with a U may settle in several states, and this is the lowest that a search found in this cell."]}, "run_times": {"this_property": ["Our DFT code, r²SCAN+U single point with density of states (19 atoms, 6×6×6 k-mesh, 11×11×11 k-mesh for the density of states, spin-polarised): 2.0 min on 16 vCPUs (AMD EPYC)."]}}